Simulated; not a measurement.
{"formula": "Ti6NbZn", "space_group": "P4/mmm", "property": "orbital make-up of the electronic states", "method": {"name": "r²SCAN, with Löwdin's projections of the states", "program": "our DFT code", "known_error": "In our tests on 61 crystals, our DFT code and VASP agreed within 0.05 eV on a centre and 1 point on a share nine times in ten, but another choice of orbitals often changes a share by 10 to 60% of itself, and typically moves a centre by 0.1 eV, or by 0.3 for an early metal's d and 0.7 for a metal's p."}, "notes": ["Our DFT code projects the states on free atoms' orbitals, made orthogonal by Löwdin's method, and our own script averages over energy, so counts and shares are approximate.", "A shell's centre is the mean energy of the middle 80% of its filled states, over all its element's atoms, and its marks are the means around their 10% and 90% points. Its count includes its share of the bonds, so a formally empty shell has one too.", "In our tests against measurement (in arXiv:1505.05245 and arXiv:2007.11150), r²SCAN put the d states of Zn and Cd 1.6 to 3.2 eV too high.", "Energies are from the Fermi level, and states are counted down to −17 eV. A shell may have gaps between its marks, so its centre is a mean and needn't be a level. Weight in a distant band can pull a mark far out, and the centre too.", "Densities of states are of both spins, and are converged to about 5%, except beside narrow peaks and in dips. Those at the Fermi level are averaged over about 0.1 eV, so beside a steep edge they take in its tail.", "The rest of the states lies in shells that aren't named, such as most elements' outer s, or in no orbital, as between the atoms. Most metals' empty p shells aren't projected on, so their neighbours' counts and shares take in part of that weight.", "The remaining notes are on the crystal's structure and ground state.", "r²SCAN can give a metal moments that are too large, or that the real one lacks, and can choose the wrong order."], "values": {"filled_shells": {"Ti 3d": {"electrons_per_atom": 3.0, "centre_eV": -1.29, "lower_mark_eV": -2.9, "upper_mark_eV": -0.2}, "Nb 4d": {"electrons_per_atom": 4.5, "centre_eV": -1.78, "lower_mark_eV": -3.0, "upper_mark_eV": -0.6}, "Zn 3d": {"electrons_per_atom": 9.9, "centre_eV": -7.02, "lower_mark_eV": -7.1, "upper_mark_eV": -6.9}}, "states_at_the_fermi_level_per_eV_per_atom": 1.15, "mean_states_per_eV_per_atom_in_ranges_from_the_fermi_level": {"−1.5 to 0 eV": 1.21, "−0.3 to 0 eV": 1.18, "0 to 0.3 eV": 1.22, "0 to 1.5 eV": 1.29}, "shares_at_the_fermi_level_percent": {"Ti 3d": 79, "Nb 4d": 7, "the rest": 14}, "states_at_the_fermi_level_per_eV_per_atom_of_its_element": {"Ti 3d": 1.21, "Nb 4d": 0.61, "Zn 3d": 0.019}}, "structure": {"cell": {"a": 4.043, "c": 8.297}, "sites": [["Ti", "1a", 0, 0, 0], ["Ti", "1b", 0, 0, 0.5], ["Ti", "4i", 0, 0.5, 0.254], ["Nb", "1c", 0.5, 0.5, 0], ["Zn", "1d", 0.5, 0.5, 0.5]], "relaxed_in": "r²SCAN", "starting_structure": "a calculated one from the Alexandria database"}, "ground_state": {"method": "r²SCAN", "program": "our DFT code", "energy_above_hull_meV_per_atom": 69, "magnetic_order": "antiferromagnetic"}, "notes_on_the_results": {"notes": ["Within 1.5 eV of the Fermi level the density of states, per eV and atom and averaged over about 0.1 eV, is highest (1.48) at −1.15 eV. Within 1.5 eV of the Fermi level it is lowest (0.77) at the lower end of that range."]}, "run_times": {"this_property": ["Our DFT code, r²SCAN single point with density of states (16 atoms, 180 k-points, 1,152-point k-mesh for the density of states, spin-polarised): 3.6 min on 16 vCPUs (Intel Xeon)."]}}